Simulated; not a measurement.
{"formula": "LaMg3Pd", "space_group": "P2_1/m", "property": "electric field gradients and quadrupole couplings", "method": {"name": "r²SCAN", "program": "our DFT code", "known_error": "In our tests on 74 crystals, 83 quadrupole couplings of various elements lay typically 10% from the measured ones, and within 25% four times in five, though small ones can be far off."}, "notes": ["The gradients are for atoms at rest. Vzz is the tensor's principal value of largest size. A coupling is the size of eQVzz/h, for the isotope's tabulated quadrupole moment Q (Stone, IAEA, INDC(NDS)-0833, 2021). A site's number counts its element's sites in the structure's order.", "The gradient at Pd is what is left of large parts that cancel. In our repeats of gradients over 0.3 × 10²¹ V/m² that passed our other checks, our DFT code's and VASP's sizes differed by over a quarter at 3 of 36 sites of Pd and 12 of 55 of Pt."], "caution": "Some of these results are doubtful; see the notes after them.", "values": {"sites": {"La": {"Vzz_1e21_V_per_m2": 4.51, "asymmetry": 0.93, "Vzz_axis": "along c", "isotope": "139La", "quadrupole_coupling_size_MHz": 22.5, "highest_NQR_line_MHz": 4.36}, "Mg1": {"Vzz_1e21_V_per_m2": -1.19, "asymmetry": 0.11, "isotope": "25Mg", "quadrupole_coupling_size_MHz": 5.7, "highest_NQR_line_MHz": 1.71}, "Mg2": {"Vzz_1e21_V_per_m2": 0.56, "asymmetry": 0.84, "isotope": "25Mg", "quadrupole_coupling_size_MHz": 2.71, "highest_NQR_line_MHz": 0.735}, "Pd": {"Vzz_1e21_V_per_m2": 10.6, "asymmetry": 0.53, "isotope": "105Pd", "quadrupole_coupling_size_MHz": 170, "highest_NQR_line_MHz": 48.5}}}, "structure": {"cell": {"a": 5.665, "b": 5.999, "c": 7.496, "beta": 110.47}, "sites": [["La", "2e", 0.0821, 0.25, 0.3794], ["Mg", "2e", 0.0421, 0.25, 0.8866], ["Mg", "4f", 0.48, 0.5051, 0.1989], ["Pd", "2e", 0.6625, 0.25, 0.5307]], "relaxed_in": "r²SCAN", "starting_structure": "a calculated one from the Alexandria database"}, "ground_state": {"method": "r²SCAN", "program": "our DFT code", "energy_above_hull_meV_per_atom": 47, "magnetic_order": "none"}, "notes_on_the_results": {"notes": ["At Mg1, Mg2 and Pd, a coarser mesh of k-points may change the gradient by up to a quarter, or by 0.04 × 10²¹ V/m² where it is small.", "Where the asymmetry is near 1, Vzz's sign and axis say little."]}, "run_times": {"this_property": ["Our DFT code, r²SCAN single point with electric field gradients, 2 runs (10 atoms): 28 s (756 k-points) and 37 s (1,728 k-points) on 16 vCPUs."]}}